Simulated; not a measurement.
{"formula": "NiZn", "space_group": "P4/mmm", "property": "orbital make-up of the electronic states", "method": {"name": "r²SCAN, with Löwdin's projections of the states", "program": "our DFT code", "known_error": "In our tests on 61 crystals, our DFT code and VASP agreed within 0.05 eV on a centre and 1 point on a share nine times in ten, but another choice of orbitals often changes a share by 10 to 60% of itself, and typically moves a centre by 0.1 eV, or by 0.3 for an early metal's d and 0.7 for a metal's p."}, "notes": ["Our DFT code projects the states on free atoms' orbitals, made orthogonal by Löwdin's method, and our own script averages over energy, so counts and shares are approximate.", "A shell's centre is the mean energy of the middle 80% of its filled states, over all its element's atoms, and its marks are the means around their 10% and 90% points. Its count includes its share of the bonds, so a formally empty shell has one too.", "In our tests against measurement (in arXiv:1505.05245 and arXiv:2007.11150), r²SCAN put the d states of Zn and Cd 1.6 to 3.2 eV too high.", "Energies are from the Fermi level, and states are counted down to −12 eV, or −17 for Zn 3d. A shell may have gaps between its marks, so its centre is a mean and needn't be a level. Weight in a distant band can pull a mark far out, and the centre too.", "Densities of states are of both spins, and are converged to about 5%, except beside narrow peaks and in dips. Those at the Fermi level are averaged over about 0.1 eV, so beside a steep edge they take in its tail."], "caution": "Some of these results are doubtful; see the notes after them.", "values": {"filled_shells": {"Ni 3d": {"electrons_per_atom": 9.1, "centre_eV": -1.77, "lower_mark_eV": -3.4, "upper_mark_eV": -0.9}, "Zn 3d": {"electrons_per_atom": 10.0, "centre_eV": -7.44, "lower_mark_eV": -7.9, "upper_mark_eV": -6.8}}, "states_at_the_fermi_level_per_eV_per_atom": 0.27, "mean_states_per_eV_per_atom_in_ranges_from_the_fermi_level": {"−1.5 to 0 eV": 1.48, "−0.3 to 0 eV": 0.3, "0 to 0.3 eV": 0.27, "0 to 1.5 eV": 0.34}, "shares_at_the_fermi_level_percent": {"Ni 3d": 55, "Zn 3d": 2, "the rest": 43}, "states_at_the_fermi_level_per_eV_per_atom_of_its_element": {"Ni 3d": 0.3, "Zn 3d": 0.01}}, "structure": {"cell": {"a": 2.691, "c": 3.192}, "sites": [["Ni", "1a", 0, 0, 0], ["Zn", "1d", 0.5, 0.5, 0.5]], "relaxed_in": "r²SCAN", "starting_structure": "a measured one from the Crystallography Open Database"}, "ground_state": {"method": "r²SCAN", "program": "our DFT code", "energy_above_hull_meV_per_atom": 0, "magnetic_order": "none"}, "notes_on_the_results": {"notes": ["Within 1.5 eV of the Fermi level the density of states, per eV and atom and averaged over about 0.1 eV, is highest (3.65) at −1.10 eV. It stays above half of that from −1.48 to −0.93 eV. Within 1.5 eV of the Fermi level it is lowest (0.26) at the upper end of that range.", "The rest of the states lies in shells that aren't named, such as most elements' outer s, or in no orbital, as between the atoms. At the Fermi level it is so large that the named shells are a poor description. Most metals' empty p shells aren't projected on, so their neighbours' counts and shares take in part of that weight.", "The remaining notes are on the crystal's structure and ground state.", "Its volume ends 5% smaller than in the measured structure from which it began, which is beyond the usual error."]}, "run_times": {"this_property": ["Our DFT code, r²SCAN single point with density of states (2 atoms, 1,859 k-points, 12,096-point k-mesh for the density of states): 6 s on 4 vCPUs (AMD EPYC)."]}}